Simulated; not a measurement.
{"formula": "TlPaTeO6", "space_group": "P-31c", "property": "spin–orbit splittings at the band edges", "method": {"name": "r²SCAN with spin–orbit coupling", "program": "dft", "known_error": "In our tests on 11 semiconductors with no atom heavier than tellurium, r²SCAN's split-off energies were typically 5% under the measured ones (in Carrier and Wei, arXiv:cond-mat/0403409), while its gaps are usually too narrow, and its spin splittings have had only one test against measurement (Sakano et al., arXiv:1205.3005)."}, "notes": ["The bands, and so the gap, were made self-consistent with spin–orbit coupling, with no atom moved.", "The crystal has an inversion, which with time reversal keeps every level twofold, so no band's spins are split.", "The remaining notes are on the crystal's structure and ground state.", "Few compounds of Pa have been made, so a missing competing phase is likelier than usual.", "Where empty 5f levels set the gap, that in r²SCAN can be far narrower than a hybrid functional's, and we haven't tested it against measurement."], "structure": {"cell": {"a": 5.657, "c": 11.879}, "sites": [["Tl", "2b", 0, 0, 0], ["Pa", "2c", "1/3", "2/3", 0.25], ["Te", "2d", "2/3", "1/3", 0.25], ["O", "12i", 0.0345, 0.4009, 0.6588]], "relaxed_in": "r²SCAN", "starting_structure": "a calculated one from the Alexandria database"}, "values": {"r²SCAN_gap_without_the_coupling_eV": 2.6, "r²SCAN_gap_with_the_coupling_eV": 2.56, "valence_top_at": "Γ", "conduction_bottom_at": "M", "valence_spin_splitting_meV": 0, "valence_spin_splitting_coefficient_α_eV_Å": 0, "conduction_spin_splitting_meV": 0, "conduction_spin_splitting_coefficient_α_eV_Å": 0}, "ground_state": {"method": "r²SCAN", "program": "dft", "energy_above_hull_meV_per_atom": 110, "magnetic_order": "none"}, "notes_on_the_results": {"notes": ["Without the coupling, neither edge is a threefold level that lies clear of the other bands, so no split-off energy is given."]}, "run_times": {"this_property": ["r²SCAN+SOC single point with band energies (18 atoms, 32 k-points, with a search for the band edges over many further k-points): 16 s on 16 vCPUs (Intel Xeon)."]}}